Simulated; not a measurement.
{"formula": "La6Ni2Pd", "space_group": "Immm", "property": "Bader charges", "method": {"name": "r²SCAN, with Bader's analysis of the density", "program": "our DFT code", "known_error": "In our tests on over 100 crystals, our DFT code's and VASP's mean charges of an element differed by 0.01 e in the median, and by about 0.3 e at most, in perchlorates, where our DFT code's match a calculation with all the electrons."}, "notes": ["Sites are numbered by element in the order of the structure's list, and are given only where an element's atoms differ by 0.05 e or more.", "A Bader charge is not an oxidation state: in a salt it's usually smaller, and in an alloy it also counts how the atoms share the space.", "Our own script averages the atoms' charges, and gives any maximum of the density on a bond between two like atoms of a non-metal or metalloid to those atoms.", "Electrons between the atoms, as in an electride, count as an atom's unless the density has a maximum there."], "values": {"mean_charges_e": {"La": 0.8, "Ni": -1.43, "Pd": -1.93}, "charges_of_unlike_sites_e": {"La1": 0.64, "La2": 0.86, "La3": 0.89, "Ni1": -1.34, "Ni2": -1.52}, "mean_basin_volumes_Å3": {"La": 28.5, "Ni": 22.8, "Pd": 35.6}}, "structure": {"cell": {"a": 9.354, "b": 10.275, "c": 10.492}, "sites": [["La", "8l", 0, 0.2932, 0.1971], ["La", "8m", 0.2209, 0, 0.1651], ["La", "8n", 0.3099, 0.3267, 0], ["Ni", "4g", 0, 0.1256, 0], ["Ni", "4i", 0, 0, 0.3589], ["Pd", "2b", 0, 0.5, 0.5], ["Pd", "2d", 0.5, 0, 0.5]], "relaxed_in": "r²SCAN", "starting_structure": "a calculated one from the Alexandria database"}, "ground_state": {"method": "r²SCAN", "program": "our DFT code", "energy_above_hull_meV_per_atom": 24, "magnetic_order": "none"}, "run_times": {"this_property": ["Our DFT code, r²SCAN single point with Bader charges (18 atoms, 192 k-points): 23 s on 16 vCPUs (AMD EPYC)."]}}